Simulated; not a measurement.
{"formula": "KAmO4", "space_group": "C2/c", "property": "effective masses", "method": {"name": "r²SCAN without spin–orbit coupling or phonons, as the bare bands' conductivity masses, averaged over each edge's carriers at 300 K", "program": "The DFT code and BoltzTraP2 26.3.1"}, "notes": ["A carrier's mass is the harmonic mean over directions.", "The distance to the next band is the least at one k-point, among the states within 0.1 eV of the edge.", "The moments are held in their order, which a real crystal may have lost at 300 K. Another order, even of nearly the same energy, can halve or double a heavy mass.", "Values are capped at 50 mₑ. A heavier mass is only rough, and the interpolation's noise can make it far too light.", "In reality an actinide's 5f bands are much changed by spin–orbit coupling and by correlation, which are left out, so the figures for any edge that is made of them are only a rough guide.", "The remaining notes are on the crystal's structure and ground state.", "Rough estimates, from structures that learned potentials relaxed, put some other structures of this formula higher, and DFT didn't calculate them.", "Nearly all the compounds of Am from which the hull is built are copies of like elements' compounds, so a missing competing phase is likelier than usual.", "A partly filled 5f shell has several states in r²SCAN, and a calculation can end in one that is up to 0.1 eV per atom above the lowest, with another gap and another ranking of the magnetic orders. In our tests against measurement, r²SCAN bound trivalent americium too weakly, by about 0.8 eV for each Am atom, and tetravalent by 0.4. So it can make americium divalent where it really isn't.", "r²SCAN puts the filled 5f levels of americium too high and the empty ones too low, so the real gap may be much wider than r²SCAN's, as it was by 1.5 to 2 eV in our tests of three dioxides.", "With spin–orbit coupling a gap in r²SCAN is usually too narrow, so it needn't be nearer the real one than the gap without.", "r²SCAN can choose the wrong magnetic order, or give one to a crystal that really has none."], "caution": "Some of these results are doubtful; see the notes after them.", "structure": {"cell": {"a": 12.598, "b": 5.487, "c": 5.759, "beta": 110.89}, "sites": [["K", "4e", 0, 0.201, 0.25], ["Am", "4c", 0.25, 0.25, 0], ["O", "8f", 0.1151, 0.3877, 0.9414], ["O", "8f", 0.1843, -0.0487, 0.1845]], "relaxed_in": "r²SCAN", "starting_structure": "a guess, made by putting other elements into another crystal's structure, with its cell estimated from like compounds, by learned potentials and a fit to DFT's volumes"}, "values": {"electron_mass_mₑ": 3.3, "electron_masses_by_direction_mₑ": {"along b": 1.4, "along c": 5.1, "normal to the bc plane": "over 50"}, "electron_density_of_states_mass_mₑ": 6.2, "effective_density_of_conduction_states_at_300_K_per_cm3": 3.8e+20, "distance_to_the_next_conduction_band_of_its_spin_eV": 0.21, "hole_mass_mₑ": 4.9, "hole_masses_by_direction_mₑ": {"along b": 3.0, "along c": 3.6, "normal to the bc plane": "over 50"}, "hole_density_of_states_mass_mₑ": 12, "effective_density_of_valence_states_at_300_K_per_cm3": 1e+21, "distance_to_the_next_valence_band_of_its_spin_eV": 0.0}, "ground_state": {"method": "r²SCAN", "program": "dft", "energy_above_hull_meV_per_atom": 88, "magnetic_order": "antiferromagnetic", "kind_of_order_is_decided_in_this_method": false}, "notes_on_the_results": {"notes": ["Electrons: 1.42 mₑ along b, 5.08 along c and 2300 normal to the bc plane, with a harmonic mean of 3.33. Their density-of-states mass, with all bands and valleys, is 6.16 mₑ. At the edge's own wavevector, the next band of its spin lies 0.27 eV higher. Among the states within 0.1 eV of the edge, that vertical distance falls to about 0.21 eV.", "Holes: 3.01 mₑ along b, 3.62 along c and over 4100 normal to the bc plane, with a harmonic mean of 4.93. Their density-of-states mass, with all bands and valleys, is 11.8 mₑ. At the edge's own wavevector, the next band of its spin lies 0.19 eV lower. Among the states within 0.1 eV of the edge, that vertical distance falls to zero.", "The gap of these bands, 0.54 eV, is well under HSE06's, 1.43, so their edges may be other states than the real ones, or have other shapes.", "The magnetic cell is twice as large as the crystal's primitive cell. That folds the bands, so the next band can be the same one, brought from another wavevector.", "The remaining notes are on the crystal's structure and ground state.", "The ground state's moments on americium are the spins alone, without the orbital moments that spin–orbit coupling brings. The real moments on americium, and their order, may be quite different, or they may vanish.", "The magnetic order is undecided, since the lowest states are too close to rank with confidence."], "on_the_method": {"known_error": "We have no test on magnets or on bands as narrow as its electrons' and holes', whose masses depend strongly on the functional, and whose real carriers often hop as small polarons."}}, "run_times": {"this_property": ["r²SCAN single point with band energies, 6 runs (24 atoms, 120 k-points, spin-polarised): from 73 s (bands at 2 k-points) to 4.5 min (bands at 257 k-points) on 16 vCPUs (Intel Xeon), summing to 17 min.", "BoltzTraP2, band interpolation and Boltzmann transport (24 atoms, 10 bands, 535 irreducible k-points): 5 s on 4 vCPUs (AMD EPYC).", "Together these used 4.5 vCPU-hours."]}}